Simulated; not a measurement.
{"formula": "Ca2PdPt3Si4", "space_group": "P-4m2", "property": "electric field gradients and quadrupole couplings", "method": {"name": "r²SCAN", "program": "our DFT code", "known_error": "These runs use's own PAW data, which differ from the ground state's."}, "notes": ["The gradients are for atoms at rest. Vzz is the tensor's principal value of largest size. A coupling is the size of eQVzz/h, for the isotope's tabulated quadrupole moment Q (Stone, IAEA, INDC(NDS)-0833, 2021). A site's number counts its element's sites in the structure's order.", "Spin–orbit coupling is left out, which can move the gradients at and beside Pt. In our tests it moved some heavy elements' by next to nothing, and Bi's in Bi₂Se₃ by over half."], "caution": "Some of these results are doubtful; see the notes after them.", "structure": {"cell": {"a": 4.187, "c": 9.908}, "sites": [["Ca", "2g", 0, 0.5, 0.2542], ["Pd", "1a", 0, 0, 0], ["Pt", "1b", 0.5, 0.5, 0], ["Pt", "2g", 0, 0.5, 0.6261], ["Si", "1c", 0.5, 0.5, 0.5], ["Si", "1d", 0, 0, 0.5], ["Si", "2g", 0, 0.5, 0.8693]], "relaxed_in": "r²SCAN", "starting_structure": "a calculated one from the Alexandria database"}, "values": {"sites": {"Ca": {"Vzz_1e21_V_per_m2": 1.19, "asymmetry": 0.24, "isotope": "43Ca", "quadrupole_coupling_size_MHz": 1.17, "highest_NQR_line_MHz": 0.249}, "Pd": {"Vzz_1e21_V_per_m2": 5.65, "asymmetry": 0.0, "isotope": "105Pd", "quadrupole_coupling_size_MHz": 90.1, "highest_NQR_line_MHz": 27.0}, "Pt1": {"Vzz_1e21_V_per_m2": 1.06, "asymmetry": 0.0, "Vzz_axis": "along c"}, "Pt2": {"Vzz_1e21_V_per_m2": -2.08, "asymmetry": 0.3, "Vzz_axis": "along c (towards a neighbouring Si)"}, "Si1": {"Vzz_1e21_V_per_m2": -2.88, "asymmetry": 0.0}, "Si2": {"Vzz_1e21_V_per_m2": -2.84, "asymmetry": 0.0}, "Si3": {"Vzz_1e21_V_per_m2": 1.17, "asymmetry": 1.0}}}, "ground_state": {"method": "r²SCAN", "program": "our DFT code", "energy_above_hull_meV_per_atom": 0, "magnetic_order": "none"}, "notes_on_the_results": {"notes": ["At Pt1, a coarser mesh of k-points changes the gradient by 21%.", "At Pt2, a coarser mesh of k-points changes the gradient by 7%.", "By Löwdin's projections in our DFT code, Pt1's d orbitals hold 8.98 electrons, and dxy + dx²−y² − (dxz + dyz)/2 − dz² is −0.10, with z along the axis of Vzz; Pt2's d orbitals hold 8.95 electrons, and dxy + dx²−y² − (dxz + dyz)/2 − dz² is −0.05, with z along the axis of Vzz. These counts move charge from anions to cations, so they compare only between sites with like neighbours, and to about 0.03 electron. A positive imbalance makes Vzz more positive, but uneven p orbitals, which aren't counted, often outweigh it.", "The gradient at Pd, Pt1 and Pt2 is what is left of large parts that cancel. In our repeats of gradients over 0.3 × 10²¹ V/m² that passed our other checks, our DFT code's and VASP's sizes differed by over a quarter at 3 of 36 sites of Pd.", "At Ca, Pd, Si1, Si2 and Si3, a coarser mesh of k-points may change the gradient by up to a quarter, or by 0.04 × 10²¹ V/m² where it is small.", "We haven't compared a gradient at Pt1 and Pt2 with measurement, so the known error doesn't cover it.", "Where the asymmetry is near 1, Vzz's sign and axis say little."]}, "run_times": {"this_property": ["Our DFT code, r²SCAN single point with electric field gradients (10 atoms, 2,352 k-points): 51 s on 4 vCPUs (AMD EPYC).", "Our DFT code, r²SCAN single point with electric field gradients on a coarser k-mesh as a check (10 atoms, 1,152 k-points): 2.8 min on 4 vCPUs (Intel Xeon).", "Our DFT code, r²SCAN single point (10 atoms, 576 k-points): 31 s on 4 vCPUs (AMD EPYC).", "Together these used 17 vCPU-minutes."]}}